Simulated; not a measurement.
{"formula": "Li4SrCaSi2O8", "space_group": "Pbcm", "property": "refractive index and optical absorption", "method": {"name": "r²SCAN by independent particles, moved to HSE06's gap, without excitons, local fields, phonons or spin–orbit coupling", "program": "dft", "known_error": "In our tests on 54 crystals with direct gaps over 1.2 eV, it missed the refractive index measured below the gap by 3% on average, while Abbe numbers were about a quarter too high, and absorption near the edge was often only half the measured."}, "notes": ["The onsets share the error of HSE06's gap. In our tests on 19 crystals other than halides to which it gave over 6 eV, HSE06 missed the measured gap, mostly an edge of absorption, by 0.65 eV on average, and was usually too narrow.", "The remaining notes are on the crystal's structure and ground state.", "The gap in r²SCAN is typically 20 to 30% too narrow, by our tests."], "values": {"refractive_index_at_long_wavelengths": 1.66, "electronic_permittivity": 2.74, "refractive_index_at_589_nm": 1.67, "birefringence_at_long_wavelengths": 0.002, "birefringence_at_589_nm": 0.002, "abbe_number": 67, "onset_of_direct_absorption_at_1_per_μm_eV": 7.31, "onset_above_band_gap_eV": 0.58, "onset_of_direct_absorption_at_10_per_μm_eV": 7.98, "direct_absorption_at_589_nm_per_μm": 0, "efficiency_of_an_ideal_solar_cell_0.5_μm_thick_by_direct_absorption_percent": 0.0}, "structure": {"cell": {"a": 4.975, "b": 9.911, "c": 14.031}, "sites": [["Li", "8e", 0.0162, 0.2236, 0.1281], ["Li", "8e", 0.458, 0.5032, 0.628], ["Sr", "4d", 0.4454, 0.7317, 0.25], ["Ca", "4a", 0, 0, 0], ["Si", "4c", 0.5173, 0.25, 0], ["Si", "4d", 0.0255, 0.4753, 0.25], ["O", "4d", 0.0791, 0.3114, 0.25], ["O", "4d", 0.2983, 0.0001, 0.25], ["O", "8e", 0.1661, 0.5448, 0.1555], ["O", "8e", 0.2894, 0.6648, 0.5733], ["O", "8e", 0.3215, 0.1506, 0.0617]], "relaxed_in": "r²SCAN", "starting_structure": "a calculated one from the Materials Project"}, "ground_state": {"method": "r²SCAN", "program": "dft", "energy_above_hull_meV_per_atom": 0, "magnetic_order": "none"}, "notes_on_the_results": {"notes": ["Every transition is moved up by 1.07 eV, which makes the least direct gap 6.74 eV, as in HSE06. That is also its band gap.", "The transition across r²SCAN's least direct gap, at Γ, is weak: its Kane energy 2|p|²/m is 0.03 eV, as a mean over polarisations (0.00 along a, 0.09 along b and 0.00 along c). The first transition at that point whose mean Kane energy is 1 eV or more lies 0.60 eV higher.", "Direct absorption that is under 1 per μm, but can still matter in a thick piece, begins at the least direct gap of 6.74 eV.", "Some polarisation reaches 1 per μm at 7.19 eV, and at 7.37 eV all of them do, a spread of 0.18 eV. By axis, it is first reached at 7.32 eV along a, 7.37 eV along b and 7.19 eV along c.", "Up to 14 eV, the mean ε₂, smoothed by 0.1 eV, has peaks of 4.0 at 10.0 eV and 3.9 at 10.8 eV."]}, "run_times": {"this_property": ["HSE06 single point with band energies (64 atoms, 8 k-points, bands at 4 k-points): 28 s on 32 vCPUs (AMD EPYC).", "r²SCAN single point with independent-particle optics (64 atoms, 30 k-points, 388 bands, k·p interpolation between the k-points): 89 s on 16 vCPUs (AMD EPYC).", "r²SCAN single point with independent-particle optics (64 atoms, 30 k-points, 1 k-point for the optics, 156 empty bands): 40 s on 16 vCPUs (AMD EPYC).", "Together these used 49 vCPU-minutes."]}}